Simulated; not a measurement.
{"formula": "Cu(IO3)2", "space_group": "P2_1", "property": "band gap and magnetic moments under pressure", "method": {"name": "r²SCAN, from cells of slightly less and more volume with the shape and atoms relaxed, at 0 K", "program": "dft", "known_error": "In our tests of r²SCAN on nine mostly stiff crystals without moments, the gap's dE/d ln V was on average 1.0 eV from the measured one and its dE/dP 7 meV per GPa, though a soft crystal's error per GPa can be many times that, and those tests say nothing of a magnet's slopes."}, "notes": ["The slopes leave out spin–orbit coupling, which can change them.", "The remaining notes are on the crystal's structure and ground state.", "r²SCAN can choose the wrong magnetic order, or give one to a crystal that really has none."], "caution": "The crystal's structure or ground state is in some doubt; see the notes after the results.", "values": {"gap_slope_with_pressure_meV_per_GPa": -49.0, "gap_slope_with_log_volume_eV": 1.45, "least_direct_gap_slope_with_log_volume_eV": 1.37, "log_moment_slope_with_log_volume": 0.04, "hydrostatic_bulk_modulus_GPa": 29.6}, "structure": {"cell": {"a": 5.598, "b": 5.124, "c": 9.278, "beta": 96.77}, "sites": [["Cu", "2a", 0.2193, 0, 0.2457], ["I", "2a", 0.2573, 0.0842, 0.9018], ["I", "2a", 0.2663, 0.5948, 0.5676], ["O", "2a", 0.0212, 0.7888, 0.6203], ["O", "2a", 0.0893, 0.3176, 0.7761], ["O", "2a", 0.1407, 0.1984, 0.067], ["O", "2a", 0.3477, 0.8019, 0.4189], ["O", "2a", 0.4574, 0.7519, 0.0869], ["O", "2a", 0.4991, 0.725, 0.7052]], "relaxed_in": "r²SCAN", "starting_structure": "a calculated one from the Materials Project"}, "ground_state": {"method": "r²SCAN", "program": "dft", "energy_above_hull_meV_per_atom": 0, "band_gap_eV": 1.46, "band_gap_with_spin_orbit_eV": 1.43, "magnetic_order": "antiferromagnetic"}, "notes_on_the_results": {"notes": ["With 2% less and more volume (steps of 0.02 in ln V), and the shape and atoms relaxed, in the same magnetic order, the pressure changes by +0.62 and −0.56 GPa, which is a bulk modulus of 29.6 GPa. Each 1% of volume changes a by 0.15%, b by 0.90% and c by −0.04%, and the angles too.", "The r²SCAN gap changes by −31 meV when squeezed and by +27 meV when stretched, so dE/d ln V is 1.45 eV and dE/dP is −49.0 meV per GPa.", "The least direct gap changes by −28 meV when squeezed and by +27 meV when stretched, so its dE/d ln V is 1.37 eV and its dE/dP is −46.4 meV per GPa.", "The integral of the spin density's size, which is 0.12 μB per atom, changes by −0.08% when squeezed and by +0.08% when stretched, so d ln m/d ln V is 0.04.", "The remaining notes are on the crystal's structure and ground state.", "Without a U, the gap in r²SCAN of a compound with moments on an open d shell can be several times too narrow."]}, "run_times": {"this_property": ["r²SCAN relaxation in a fixed cell, 7 runs (36 atoms, 84 k-points, spin-polarised): from 2.1 min (4 steps) to 4.4 min (7 steps) on 16 vCPUs (AMD EPYC), summing to 23 min.", "r²SCAN single point with band energies, 3 runs (36 atoms, 84 k-points, spin-polarised): from 83 s (bands at 32 k-points) to 1.7 min (bands at 49 k-points) on 16 vCPUs (AMD EPYC), summing to 4.7 min.", "Together these used 7.3 vCPU-hours."]}}